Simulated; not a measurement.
{"formula": "Sr3Cr2HfO9", "space_group": "C2", "property": "effective masses", "method": {"name": "r²SCAN+U without spin–orbit coupling or phonons, as the bare bands' conductivity masses, averaged over each edge's carriers at 300 K", "program": "The DFT code and BoltzTraP2 26.3.1"}, "notes": ["A carrier's mass is the harmonic mean over directions.", "The distance to the next band is the least at one k-point, among the states within 0.1 eV of the edge.", "The moments are held in their order, which a real crystal may have lost at 300 K. Another order, even of nearly the same energy, can halve or double a heavy mass.", "Values are capped at 50 mₑ. A heavier mass is only rough, and the interpolation's noise can make it far too light.", "These masses can depend strongly on the U, and with the same U two codes differed by a quarter in one of our tests. Real carriers in such a crystal may hop as small polarons, which are left out.", "The remaining notes are on the crystal's structure and ground state.", "r²SCAN+U can choose the wrong magnetic order, or give one to a crystal that really has none.", "With a U, an order of the d orbitals can distort a crystal far more than it really does."], "caution": "Some of these results are doubtful; see the notes after them.", "values": {"electron_mass_mₑ": 20, "electron_masses_by_direction_mₑ": {"at 4° from the normal to the bc plane": 14, "along b": 17, "at 4° from c": "over 50"}, "electron_density_of_states_mass_mₑ": 17, "effective_density_of_conduction_states_at_300_K_per_cm3": 1.7e+21, "distance_to_the_next_conduction_band_of_its_spin_eV": 0.01, "hole_mass_mₑ": 4.5, "hole_masses_by_direction_mₑ": {"along b": 1.8, "at 14° from [10−1]": 9.7, "at 5° from [101]": "over 50"}, "hole_density_of_states_mass_mₑ": 8.6, "effective_density_of_valence_states_at_300_K_per_cm3": 6.4e+20, "distance_to_the_next_valence_band_of_its_spin_eV": 0.03}, "structure": {"cell": {"a": 9.531, "b": 5.564, "c": 6.796, "beta": 90.85}, "sites": [["Sr", "2a", 0, 0, 0], ["Sr", "4c", 0.1678, 0.4987, 0.676], ["Cr", "4c", 0.1651, 0.4965, 0.159], ["Hf", "2b", 0, 0.9991, 0.5], ["O", "2a", 0, 0.5066, 0], ["O", "4c", 0.0831, 0.2533, 0.3213], ["O", "4c", 0.0843, 0.7372, 0.3237], ["O", "4c", 0.1772, 0.0004, 0.6743], ["O", "4c", 0.2483, 0.2617, 0.0014]], "relaxed_in": "r²SCAN+U (U = 1 eV on Cr)", "starting_structure": "a calculated one from the Alexandria database"}, "ground_state": {"method": "r²SCAN+U", "program": "dft", "energy_above_hull_meV_per_atom": 33, "magnetic_order": "antiferromagnetic"}, "notes_on_the_results": {"notes": ["Electrons: 13.9 mₑ at 4° from the normal to the bc plane, 16.8 along b and 65 at 4° from c, with a harmonic mean of 20.4. Their density-of-states mass, with all bands and valleys, is 16.8 mₑ. At the edge's own wavevector, the next band of its spin lies 0.04 eV higher. Among the states within 0.1 eV of the edge, that vertical distance falls to about 0.01 eV.", "Holes: 1.82 mₑ along b, 9.71 at 14° from [10−1] and 68 at 5° from [101], with a harmonic mean of 4.49. Their density-of-states mass, with all bands and valleys, is 8.65 mₑ. At the edge's own wavevector, the next band of its spin lies 0.09 eV lower. Among the states within 0.1 eV of the edge, that vertical distance falls to about 0.03 eV.", "The gap of these bands, 0.79 eV, is well under HSE06's, 2.43, but HSE06 can overstate the gaps of such compounds, so either may be the nearer.", "The magnetic cell is twice as large as the crystal's primitive cell. That folds the bands, so the next band can be the same one, brought from another wavevector.", "The remaining notes are on the crystal's structure and ground state.", "The crystal's relaxation began in space group P-3m1 with 15 atoms in the primitive cell, and didn't keep that symmetry.", "In our tests on oxides of tetravalent or pentavalent Cr, so narrow a gap in r²SCAN with a U was typically a quarter of HSE06's. So it may be several times too narrow, though the only one that we could set against measurement was too wide."], "on_the_method": {"known_error": "We have no test on magnets or on bands as narrow as its electrons' and holes', whose masses depend strongly on the functional and the U, and whose real carriers often hop as small polarons."}}, "run_times": {"this_property": ["r²SCAN+U single point with band energies, 5 runs (30 atoms, 120 k-points, spin-polarised): from 99 s (bands at 1 k-point) to 5.7 min (bands at 274 k-points) on 16 vCPUs (AMD EPYC), summing to 21 min.", "BoltzTraP2, band interpolation and Boltzmann transport (30 atoms, 12 bands, 351 irreducible k-points): 7 s on 4 vCPUs (AMD EPYC).", "Together these used 5.5 vCPU-hours."]}}